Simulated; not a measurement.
{"formula": "Mn5Co6Sb", "space_group": "Immm", "property": "relaxed structure and formation energy", "method": {"name": "r²SCAN", "program": "dft", "known_error": "On magnetic metals in our tests, it missed measured formation enthalpies by 0.08 eV per atom and volumes by 2% on average. Its competing phases and elements may have used any of our builds. Put on one zero, their energies agreed within 0.13 meV per atom in nine of ten, but about one magnetic run in fifty ended in another state."}, "notes": ["A learned potential took the relaxation's first steps, and DFT finished it. No distortion of lower symmetry was looked for, except any that an order of spins or orbitals brings, so the crystal may be unstable against one.", "The values with spin–orbit coupling rest on a further run, with no atom moved and the spins started along c. All the others leave it out.", "The hull is built from a list of measured and predicted phases of these elements, in the same method. Most of those were relaxed by a learned potential and then loosely by DFT, which in a few left the potential's cell as it was.", "In our tests the cohesive energies of 22 transition metals missed by 0.4 eV per atom on average, and a compound carries its elements' errors in proportion.", "The states at the Fermi level are averaged over about 0.1 eV.", "A label such as Mn1 counts that element's sites, in the structure's order.", "Our list of phases has no other structure of this formula, so none was compared.", "r²SCAN puts the magnetic metals Cr, Fe and Co too low in energy beside many of their compounds, so one that has been made can seem unstable, most of all where that element is among its competing phases. In our tests, the formation energies of CoSb, Co₂P, Zr₂Co, HfCo₂, FeGe, FeSi and Cr₃Si lay about 0.1 to 0.2 eV per atom above measured ones, but those of Pt's alloys with Cr or Fe (CrPt₃, FePt, FePt₃ and Fe₃Pt) lay about as far below.", "r²SCAN can give a metal moments that are too large, or that the real one lacks, and can choose the wrong order.", "r²SCAN's large moments on Mn made several metals' volumes over 5% too large in our tests."], "structure": {"cell": {"a": 4.078, "b": 5.793, "c": 12.276}, "sites": [["Mn", "2a", 0, 0, 0], ["Mn", "4i", 0, 0, 0.331], ["Mn", "4j", 0.5, 0, 0.1676], ["Co", "4h", 0, 0.2606, 0.5], ["Co", "8l", 0, 0.245, 0.1696], ["Sb", "2d", 0.5, 0, 0.5]], "relaxed_in": "r²SCAN", "before_relaxation": {"source": "a guess, made by putting other elements into another crystal's structure, and relaxing or resizing it with learned potentials", "space_group": "Immm", "cell": {"a": 4.091, "b": 5.807, "c": 12.293}, "sites": [["Mn", "2a", 0, 0, 0], ["Mn", "4i", 0, 0, 0.3293], ["Mn", "4j", 0.5, 0, 0.1673], ["Co", "4h", 0, 0.26, 0.5], ["Co", "8l", 0, 0.2456, 0.1693], ["Sb", "2d", 0.5, 0, 0.5]]}}, "values": {"formation_energy_eV_per_atom": -0.143, "energy_above_hull_meV_per_atom": 38, "cohesive_energy_eV_per_atom": 4.06, "band_gap_eV": 0.0, "states_at_fermi_level_per_eV_per_atom": 0.58, "unenhanced_sommerfeld_coefficient_mJ_per_K2_per_mol_of_atoms": 1.37, "density_g_per_cm3": 8.59, "volume_Å3_per_atom": 12.08, "magnetic_order": "ferromagnetic", "kind_of_order_is_decided_in_this_method": true, "net_moment_μB_per_formula_unit": 22.0, "formation_energy_with_spin_orbit_eV_per_atom": -0.142, "band_gap_with_spin_orbit_eV": 0.0, "states_at_fermi_level_with_spin_orbit_per_eV_per_atom": 0.58, "dimensions_of_bonding": 3, "is_polar": false, "nearest_neighbours_Å": {"Mn–Co": 2.44, "Co–Sb": 2.54}, "neighbours": {"Mn1": "8 Co (4 at 2.47 and 4 at 2.52 Å), 2 Sb at 2.90 Å and 4 Mn at 2.90 Å", "Mn2": "8 Co (2 at 2.44, 4 at 2.52 and 2 at 2.57 Å), 4 Mn (2 at 2.86 and 2 at 2.90 Å) and 2 Sb at 2.91 Å", "Mn3": "8 Co (6 at 2.48 and 2 at 2.49 Å) and 6 Mn (2 at 2.86 and 4 at 2.90 Å)", "Co1": "6 Mn (2 at 2.47, 2 at 2.48 and 2 at 2.57 Å), 2 Sb at 2.54 Å and 5 Co (1 at 2.77 and 4 at 2.91 Å)", "Co2": "7 Mn at 2.44 to 2.52 Å, 1 Sb at 2.55 Å and 6 Co (3 at 2.84, 2 at 2.91 and 1 at 2.95 Å)", "Sb": "8 Co (4 at 2.54 and 4 at 2.55 Å) and 6 Mn (2 at 2.90 and 4 at 2.91 Å)"}, "lowest_mixture_of_other_formulas": [{"formula": "MnCo2", "space_group": "Cmmm", "share_of_atoms": 0.333, "formation_energy_eV_per_atom": -0.151, "structure_is_from": "our own calculations"}, {"formula": "Mn2Co", "space_group": "I4/mmm", "share_of_atoms": 0.333, "formation_energy_eV_per_atom": -0.227, "structure_is_from": "our own calculations"}, {"formula": "Co2MnSb", "space_group": "Fm-3m", "share_of_atoms": 0.333, "formation_energy_eV_per_atom": -0.165, "structure_is_from": "the Materials Project"}], "energy_above_that_mixture_meV_per_atom": 38}, "notes_on_the_results": {"notes": ["The formation energy is relative to antiferromagnetic δ-Mn (lower in r²SCAN than its usual form), ferromagnetic fcc Co (lower in r²SCAN than its usual form) and rhombohedral Sb.", "The relaxed crystal is itself among the listed phases, one built by analogy with a form of Mn₅Co₆Ge."]}, "run_times": {"relaxation_and_ground_state": ["The learned potential PET-OMat, first guess at the structure, which DFT may not use (12 atoms): 7 s on 4 vCPUs (AMD EPYC).", "r²SCAN single point (12 atoms, 64 k-points, spin-polarised): 16 s on 4 vCPUs (AMD EPYC).", "r²SCAN single point, 38 runs (spin-polarised): from 7 s (12 atoms, 320 k-points, light settings) to 3.1 min (24 atoms, 160 k-points, light settings) on 16 vCPUs (AMD EPYC), summing to 14 min.", "r²SCAN relaxation, 6 runs (spin-polarised): from 16 s (12 atoms, 243 k-points, 5 steps) to 2.4 min (48 atoms, 105 k-points, 7 steps) on 16 vCPUs (AMD EPYC), summing to 6.1 min.", "r²SCAN single point with band energies, 2 runs (12 atoms, 576 k-points, spin-polarised): 23 s (bands at 12 k-points) and 35 s (bands at 249 k-points) on 16 vCPUs (AMD EPYC).", "r²SCAN single point with density of states (12 atoms, 135 k-points, 1,080-point k-mesh for the density of states, spin-polarised): 20 s on 16 vCPUs (AMD EPYC).", "r²SCAN+SOC single point with density of states (12 atoms, 135 k-points, 1,080-point k-mesh for the density of states): 42 s on 16 vCPUs (AMD EPYC).", "Together these used 6.1 vCPU-hours."]}}